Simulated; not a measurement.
{"step": "Ni(dmap)* + H* → Ni* + Hdmap*", "abbreviations": {"Hdmap": "1-dimethylamino-2-propanol, C5H13NO", "dmap": "1-dimethylamino-2-propoxide, C5H12NO"}, "face": "Ni₂Al₃(10-11)", "about": "Part of a network of reactions for the thermal atomic layer deposition of Ni2Al3 on itself. The slab was cut from the crystal at rev-vdW-DF2's lattice (a = 4.023, c = 4.895 Å), and is 8.5 Å thick, with its lowest 56% of atoms held and Al outermost. In rev-vdW-DF2 it had the lowest surface energy of 27 endings of 9 low-index faces that aren't polar, each in its smallest cell, at chemical potentials midway between those of the film's equilibria with its two neighbouring solids. In rev-vdW-DF2's tests of this slab with Cl, CO and an adatom, a finer k-mesh than the energies' moved an energy of adsorption by up to 0.01 eV (0.9%), a wider cell (where the site was the same) by 0.01 eV (0.9%), and more held layers by 0.04 eV (2.9%), where the percentages are of those energies' mean size.", "method": "Plane-wave PAW DFT in our DFT code. rev-vdW-DF2 made the structures and vibrations, from starts that learned potentials proposed, and r²SCAN+rVV10, optB88-vdW and RPBE are single points on those structures. optB88-vdW is close kin to rev-vdW-DF2, so their agreement shows little, and RPBE has no dispersion, so it binds large fragments too weakly. A star marks what is adsorbed. Each fragment is alone in its cell on a clean face, where a film that grows is crowded and rough. Energies are electronic, with no zero-point energy unless they say so. The slab is Al60Ni30, with its lowest 50 atoms held, in a cell of 1.21 nm² by 27.5 Å, with a dipole correction. Its k-mesh is 2×2 shifted for structures and 3×3 for energies, which are extrapolated from a Gaussian smearing of 0.2 eV. Each energy had a search for lower electronic states. rev-vdW-DF2's also tested for a magnet, and the other methods have spin only where it found one. Wavenumbers are with the slab held still, so by the reduced mass the stretch of a bond to one of its atoms is too low, by up to about half where that atom is much the lighter. Reactants and products are each at their lowest found, and apart, from runs that aren't among those timed here. Atoms count as bonded within 1.22 times the sum of their covalent radii plus 0.1 Å, and hollows of different stacking aren't told apart.", "search": "The learned potential PET-MAD began 32 scans, and refined the lowest, which it also tried at 24 other places. Another learned potential climbed from 32 copies of the lowest tops. DFT tried 1 of the lowest paths, and a lower one may exist. Moves between sites and conformers are taken to be faster than the step. One calculator jumped between all these structures, which is the likely cause of any warning on its trajectory's energy.", "known_errors": ["Against 15 barriers of small molecules on Ru, Rh, Ir and NiAl, derived from measurements (three are those of functionals that match molecular beams, one of them RPBE), the mean absolute error was 0.41 eV (46% of the mean size) in rev-vdW-DF2, 0.50 (55%) in r²SCAN+rVV10, 0.35 (39%) in optB88-vdW and 0.16 (18%) in RPBE. On average rev-vdW-DF2 put the 7 from the gas 0.56 eV (77%) too low, the 5 splittings on the surface 0.29 eV (31%) too low and the 3 recombinations 0.28 eV (22%) too high. In rev-vdW-DF2, 29 differences between them of over 0.2 eV (0.87 on average) were 58% off, and 86% had the right sign. So rev-vdW-DF2 missed our pass mark (0.2 eV and 25%, with differences under 50% off and 85% right in sign). RPBE met it. Trends between faces are barely tested. No measured case had a halogen, a precursor or a large ligand, or was on Mo or a silicide.", "In all 26 whole reactions that were checked against tabulated enthalpies (of metal halides, carbonyls and RuO₄), all four methods put the way from the gaseous precursor to the film too far uphill, by a mean 1.6 to 1.9 eV a molecule (47% to 57% of the mean size). Their spread doesn't show this error, and how it's shared among the steps is unknown.", "A random 162 steps were searched again on PET-MAD alone, about three times as hard and from another seed. In rev-vdW-DF2 its top was over 0.1 eV lower (about 14% of a typical barrier) in 24, and that much higher in 11. Only 10 of the lower ones were converged saddles that lead to the products, and those were at most 0.5 eV lower.", "As a test of the program alone, VASP made r²SCAN+rVV10 single points on the same structures for 1099 steps of smaller fragments without spin. Its barriers differed from our DFT code's by a mean 0.004 eV (0.6% of their mean size), and by at most 0.03."], "outcome": "The top is a saddle that was converged on DFT's forces, with a negative curvature along its mode. DFT relaxations from its two sides gave the structures before and after it. Those could stop at 0.05 eV/Å, so either may be a shelf and no true minimum. It's the highest point of a path of several stages, not all of which DFT followed.", "top_above_the_reactants_eV": {"rev-vdW-DF2": 2.17, "r²SCAN+rVV10": 2.25, "optB88-vdW": 2.31, "RPBE": 2.17, "range": "0.14 eV, 6% of their mean size (0.14 eV without RPBE)"}, "reaction_energy_eV": {"rev-vdW-DF2": 1.91, "r²SCAN+rVV10": 2.1, "optB88-vdW": 2.03, "RPBE": 1.87, "range": "0.23 eV, 12% of their mean size (0.19 eV without RPBE)", "signs": "agree"}, "rates": {"about": "By transition-state theory, at kT/h over the highest in free energy of the top and the two sides, with no tunnelling, diffusion or count of equivalent paths. Where two fragments meet, a constant is per site, and is to be multiplied by both coverages. The adsorbate's atoms vibrate harmonically on a rigid slab, with imaginary modes and those under 50 cm⁻¹ raised to that, which understates the entropy of what is loosely bound.", "°C": [200, 300, 400], "forward": {"rev-vdW-DF2_zero_point_change_to_the_top_eV": -0.06, "rev-vdW-DF2_prefactor_over_the_top_at_300_°C_per_s": "1.1e+13", "log10_rate_constant_per_s": {"rev-vdW-DF2": [-9.4, -5.5, -2.7], "r²SCAN+rVV10": [-10.7, -6.5, -3.5], "optB88-vdW": [-11.0, -6.7, -3.8], "RPBE": [-9.5, -5.5, -2.7], "range": [1.6, 1.2, 1.1], "range_without_RPBE": [1.6, 1.2, 1.1]}}, "backward": {"rev-vdW-DF2_zero_point_change_to_the_top_eV": -0.19, "rev-vdW-DF2_prefactor_over_the_top_at_300_°C_per_s": "1.2e+13", "log10_rate_constant_per_s": {"rev-vdW-DF2": [12.2, 12.4, 12.6], "r²SCAN+rVV10": [13.0, 13.1, 13.1], "optB88-vdW": [11.9, 12.2, 12.4], "RPBE": [11.8, 12.1, 12.3], "range": [1.2, 1.0, 0.8], "range_without_RPBE": [1.1, 0.9, 0.7]}}}, "in_rev-vdW-DF2": {"apart": {"Ni(dmap)*": "Ni to 4 Al; O to 2 Al", "H*": "H to 1 Al", "Ni*": "Ni to 4 Al", "Hdmap*": "O to 1 Al; N to 1 Al"}, "along_the_path": {"before": {"eV_against_the_top_on_the_structures_mesh": -1.12, "parting_Ni1–N12_Å": 2.04, "forming_O8–H21_Å": 2.4, "bonded": "Ni to 4 Al; O to 2 Al; H to 2 Al and 1 Ni"}, "top": {"eV_against_the_top_on_the_structures_mesh": 0.0, "parting_Ni1–N12_Å": 2.07, "forming_O8–H21_Å": 1.28, "bonded": "Ni to 4 Al; O to 1 Al"}, "after": {"eV_against_the_top_on_the_structures_mesh": -0.46, "parting_Ni1–N12_Å": 2.09, "forming_O8–H21_Å": 1.01, "bonded": "Ni to 4 Al; O to 1 Al"}}, "at_the_top": {"bonds_to_the_slab_Å": {"Ni1–Al(s)": [2.34, 2.36, 2.38, 2.42], "O8–Al(s)": [1.94]}, "own_bonds_Å": {"C2–C6": 1.52, "C6–O8": 1.44, "C6–C9": 1.53, "Ni1–N12": 2.07, "C9–N12": 1.49, "N12–C13": 1.48, "N12–C17": 1.49}, "bader_charge_e": -2.25, "bader_charges_e": {"Ni1": -1.7, "C2": 0.02, "C6": 0.48, "O8": -1.26, "C9": 0.3, "N12": -0.94, "C13": 0.29, "C17": 0.28}, "work_function_eV": {"clean": 3.87, "with_it": 2.79}, "largest_move_of_a_slab_atom_Å": 0.22, "wavenumbers_cm-1": "1196i 43 47 78 129 136 147 161 172 191 199 229 250 267 275 303 327 408 444 471 509 517 702 817 846 899 918 980 998 1010 1056 1071 1080 1121 1153 1166 1216 1275 1282 1330 1353 1366 1385 1403 1421 1426 1429 1434 1439 1442 1451 2862 2864 2871 2873 2934 2973 2992 3002 3007 3011 3035 3039", "structure_Å": "Ni1 0.00 0.00 1.47; C2 4.13 2.18 3.61; H3 5.07 2.15 3.03; H4 3.80 3.22 3.67; H5 4.34 1.80 4.62; C6 3.09 1.32 2.92; H7 3.44 0.27 2.88; O8 2.91 1.76 1.56; C9 1.74 1.41 3.65; H10 1.94 1.41 4.74; H11 1.29 2.38 3.38; N12 0.73 0.35 3.37; C13 1.19 -0.95 3.90; H14 1.39 -0.87 4.99; H15 2.09 -1.28 3.38; H16 0.40 -1.70 3.74; C17 -0.52 0.74 4.08; H18 -0.88 1.70 3.68; H19 -1.29 -0.02 3.91; H20 -0.33 0.84 5.17; H21 2.82 0.81 0.70; Al(s) -1.73 0.91 0.04; Al(s) 1.51 -1.05 -0.02; Al(s) 0.85 1.61 0.00; Al(s) -1.07 -1.67 0.15; Al(s) 3.84 2.61 0.08"}}, "run_times": ["a search for a fragment's poses with the learned potential PET-MAD (110 atoms): 1,114 s on 16 vCPUs (Intel Xeon).", "a search for a step's saddles with the learned potential PET-MAD (111 atoms): 3,002 s on 16 vCPUs (AMD EPYC).", "rev-vdW-DF2 search for a saddle and its ends in our DFT code, with the learned potential PET-MAD choosing the steps (111 atoms): 570 s on 16 vCPUs (AMD EPYC).", "rev-vdW-DF2 relaxation of a slab in our DFT code (90 atoms): 31 s on 16 vCPUs (AMD EPYC).", "rev-vdW-DF2 single point on a slab in our DFT code, with a search for lower electronic states, 3 runs (90 to 111 atoms): 22 to 587 s each on 16 vCPUs (AMD EPYC, Intel Xeon).", "r²SCAN+rVV10 single point on a slab in our DFT code, with a search for lower electronic states, 2 runs (90 to 111 atoms): 209 to 230 s each on 16 vCPUs (Intel Xeon).", "optB88-vdW single point on a slab in our DFT code, with a search for lower electronic states, 2 runs (90 to 111 atoms): 73 to 123 s each on 16 vCPUs (AMD EPYC, Intel Xeon).", "RPBE single point on a slab in our DFT code, with a search for lower electronic states, 2 runs (90 to 111 atoms): 46 to 205 s each on 16 vCPUs (AMD EPYC, Intel Xeon).", "searches for saddles and their ends with a learned potential, and not DFT (111 atoms): 18 s on one shared H100.", "rev-vdW-DF2 force constants of an adsorbate by finite differences in our DFT code, 4 runs (111 atoms): 646 to 1,410 s each on 16 vCPUs (AMD EPYC, Intel Xeon)."]}